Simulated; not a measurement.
{"formula": "La4N2Se3", "space_group": "C2/c", "property": "point defect", "of": {"defect": "N vacancy"}, "method": {"name": "HSE06 supercell at one k-point, with the atoms held where r²SCAN+rVV10 left them after a search in PBEsol, and corrected for its size", "program": "VASP 6.6.1, with our DFT code for the band gap and the permittivities, and pydefect 0.10.1 for the correction", "known_error": "Seven anion vacancies' levels were 0.5 eV from measured ones on average."}, "notes": ["Charges from +3 to −1 were calculated, in a supercell of 54 atoms whose images lie 10.3 Å apart. There, at one mean-value k-point, away from Γ, VASP relaxed twelve defect structures with PBEsol, and then, with r²SCAN+rVV10, the best at each charge that the defect held. A relaxation stops, often at its first step in the second functional, once it is predicted to gain under 4 meV more in the first or 8 meV in the second, and that gain is counted. One that runs out of steps may have up to 50 meV left. The size correction (after Kumagai and Oba) uses a static permittivity of 15 to 23 by axis.", "The remaining notes are on the crystal's structure and ground state.", "The gap in r²SCAN+rVV10 is typically 20 to 30% too narrow, by our tests."], "caution": "Some of these results are doubtful; see the notes after them.", "structure": {"cell": {"a": 13.347, "b": 10.342, "c": 6.57, "beta": 89.96}, "sites": [["La", "8f", 0.1255, 0.1816, 0.0295], ["La", "8f", 0.1647, 0.422, 0.5741], ["N", "8f", 0.2058, 0.3745, 0.9164], ["Se", "4e", 0, 0.4031, 0.25], ["Se", "8f", 0.1162, 0.1308, 0.5356]], "relaxed_in": "r²SCAN+rVV10", "starting_structure": "a calculated one from the Materials Project"}, "values": {"host_band_gap_eV": 2.39, "stable_charges": [3, 2, 1, 0], "transition_levels": [{"charges": "+3/+2", "above_valence_band_eV": 1.15, "below_conduction_band_eV": 1.24}, {"charges": "+2/+1", "above_valence_band_eV": 2.1, "below_conduction_band_eV": 0.29}, {"charges": "+1/0", "above_valence_band_eV": null, "below_conduction_band_eV": null}]}, "ground_state": {"method": "r²SCAN+rVV10", "program": "our DFT code", "energy_above_hull_meV_per_atom": 0, "magnetic_order": "none"}, "notes_on_the_results": {"notes": ["VASP then ran HSE06 on five of the defect's structures and on the perfect cell, with the atoms held. Those are the states that were stable in r²SCAN or might become so, and the hybrid hasn't tested any other charge. The valence-band top is the perfect cell's highest level, moved by r²SCAN's step from its k-point to the true top, and the gap of 2.4 eV is HSE06's by our DFT code.", "A carrier is widely spread in the hybrid. In so small a cell its exchange with itself and the size correction then make its level too deep, so that isn't settled.", "As the Fermi level rises through the gap, the defect's charge goes from +3 to +2, then +1, then 0. (+3/+2) lies 1.15 eV above the valence-band top and 1.24 eV below the conduction-band bottom. (+2/+1) lies 2.10 eV above the valence-band top and 0.29 eV below the conduction-band bottom. (+1/0) isn't settled, and came out 2.39 eV above the valence-band top and 0.00 eV below the conduction-band bottom. No negative state was found to be stable in the gap (though the crossing (0/−1) lies only 0.22 eV inside the conduction band).", "Counting from the valence-band top, the study from r²SCAN+rVV10's energies, in the same gap, has (+3/+2) at 1.07 eV; (+2/+1) at 2.09 eV; (+1/0) not settled.", "At a charge of +3, its 4 nearest La (at first 2.35 to 2.41 Å away) move about 0.3 Å outwards. At a charge of +2, with one unpaired electron and 86% of the atoms' spin on four La, its 4 nearest La (at first 2.35 to 2.41 Å away) move about 0.2 Å outwards. At a charge of +1, its 4 nearest La (at first 2.35 to 2.41 Å away) move about 0.15 Å outwards. At a charge of 0, with one unpaired electron and 55% of the atoms' spin on six La, its 4 nearest La (at first 2.35 to 2.41 Å away) move about 0.15 Å outwards.", "At a charge of 0 a carrier has a wide orbital, which in so small a cell gains up to 0.10 eV too much by exchange with itself, so it may be bound that much less.", "Much of the conduction-band bottom lies on La, whose 4f levels r²SCAN+rVV10 misplaces, so the defect's levels are less sure than usual.", "Another form of this crystal is 2 meV per atom lower, so this one may be unstable to a distortion that this supercell can't hold."]}, "run_times": {"this_property": ["Our DFT code, r²SCAN single point (18 atoms, 24 k-points): 17 s on 4 vCPUs (AMD EPYC).", "Our DFT code, r²SCAN single point (18 atoms, 90 k-points): 15 s on 16 vCPUs (AMD EPYC).", "Our DFT code, r²SCAN single point with band energies, 3 runs (18 atoms, 24 k-points): from 12 s (bands at 63 k-points) to 19 s (bands at 66 k-points) on 16 vCPUs, summing to 46 s.", "Our DFT code, r²SCAN single point with band energies (18 atoms, 24 k-points, bands at 15 k-points): 21 s on 4 vCPUs (AMD EPYC).", "Our DFT code, HSE06 single point with band energies (18 atoms, 36 k-points, bands at 5 k-points): 4.5 min on 32 vCPUs (AMD EPYC).", "Our DFT code, r²SCAN single point with band energies (18 atoms, 50 k-points, bands at 4 k-points): 31 s on 4 vCPUs (AMD EPYC).", "Our DFT code, r²SCAN DFPT Γ-point phonons, permittivity and Born charges with their ground state (18 atoms, 32 k-points, further k-points of its own for the field's response): 83 s on 16 vCPUs (AMD EPYC).", "pydefect, finite-size charge corrections, 18 runs: 2 to 4 s each on 4 vCPUs (AMD EPYC), summing to 45 s.", "Its runs, timed or not, include those on the perfect crystal, and the semilocal search for the defect's structures."]}}